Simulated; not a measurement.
{"formula": "AgAuGa2S4", "space_group": "I-4", "property": "Mössbauer parameters", "of": {"nucleus": "197Au"}, "method": {"name": "r²SCAN", "program": "dft", "known_error": "Those of linear gold(I) were 11 to 38% too small, and those of square-planar gold(III) up to 1.9 mm/s off, most of all where the measured one is near zero."}, "notes": ["Spin–orbit coupling is left out, which can move the gradients at and beside Au. In our tests it moved some heavy elements' by next to nothing, and Bi's in Bi₂Se₃ by over half.", "The line was fitted to shifts from −1.47 to +2.45 mm/s, so one outside that range may be further off.", "The remaining notes are on the crystal's structure and ground state.", "r²SCAN puts Cu's and Ag's filled d levels too high, so such a compound's gap is typically 0.6 to 1.1 eV too narrow, and can close."], "structure": {"cell": {"a": 5.699, "c": 10.501}, "sites": [["Ag", "2a", 0, 0, 0], ["Au", "2c", 0, 0.5, 0.25], ["Ga", "2b", 0, 0, 0.5], ["Ga", "2d", 0, 0.5, 0.75], ["S", "8g", 0.2142, 0.2479, 0.6261]], "relaxed_in": "r²SCAN", "starting_structure": "a calculated one from the Open Quantum Materials Database"}, "values": {"sites": {"Au": {"isomer_shift_mm_per_s": null, "quadrupole_splitting_mm_per_s": 1.07, "Vzz_1e21_V_per_m2": 10.1, "asymmetry": 0, "Vzz_axis": "along c"}}}, "ground_state": {"method": "r²SCAN", "program": "dft", "energy_above_hull_meV_per_atom": 53, "magnetic_order": "none"}, "notes_on_the_results": {"notes": ["The parameters are for atoms at rest. Velocities are for the γ ray of 77.3 keV. The splitting has the sign of eQVzz, for the ground level's tabulated quadrupole moment Q of +547 mb (Stone, IAEA, INDC(NDS)-0833, 2021).", "At Au the isomer shift comes out as −3.23 mm/s.", "By Löwdin's projections in the DFT code, Au's d orbitals hold 9.81 electrons, and dxy + dx²−y² − (dxz + dyz)/2 − dz² is 0.00, with z along the axis of Vzz. These counts move charge from anions to cations, so they compare only between sites with like neighbours, and to about 0.03 electron. A positive imbalance makes Vzz more positive, but uneven p orbitals, which aren't counted, often outweigh it.", "The isomer shift is against a source in Pt, from the density at the nucleus by a straight line that is fitted to the measured shifts of 12 sites. It misses those by nearly a fifth of their range, so the shift isn't given as a value."]}, "run_times": {"this_property": ["r²SCAN single point with electric field gradients (8 atoms, 245 k-points): 11 s on 4 vCPUs (Intel Xeon).", "r²SCAN single point (8 atoms, 245 k-points): 17 s on 4 vCPUs (AMD EPYC).", "Together these used 1.9 vCPU-minutes."]}}